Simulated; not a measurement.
{"formula": "Pt2AuZn", "space_group": "R-3m", "property": "plasma frequency and Fermi velocity", "method": {"name": "r²SCAN", "program": "The DFT code and BoltzTraP2 26.3.1", "known_error": "In our tests on 28 metals, its plasma frequencies missed the measured ones by 13% in the median and were mostly too high, most of all in the magnets Fe and FeSn, at 1.7 and 2.6 times the measured."}, "notes": ["BoltzTraP2 interpolated the bands from 338 irreducible k-points. The sums over the Fermi surface are at 300 K, without spin–orbit coupling. The plasma frequency is Drude's, unscreened. All electrons are taken to have one mean free path λ, which isn't calculated. Correlations that make electrons heavier are left out."], "values": {"plasma_frequency_eV": 7.12, "rms_fermi_velocity_1e5_m_per_s": 8.3, "resistivity_times_mean_free_path_1e-16_ohm_m2": 8.48, "lowest_plasma_frequency_eV": 6.07, "highest_plasma_frequency_eV": 7.59, "resistivity_times_mean_free_path_along_best_axis_1e-16_ohm_m2": 7.07, "resistivity_times_mean_free_path_along_worst_axis_1e-16_ohm_m2": 14.1}, "structure": {"cell": {"a": 2.822, "c": 26.812}, "sites": [["Pt", "6c", 0, 0, 0.2422], ["Au", "3a", 0, 0, 0], ["Zn", "3b", 0, 0, 0.5]], "relaxed_in": "r²SCAN", "starting_structure": "a calculated one from the Alexandria database"}, "ground_state": {"method": "r²SCAN", "program": "dft", "energy_above_hull_meV_per_atom": 61, "magnetic_order": "none"}, "notes_on_the_results": {"notes": ["The plasma frequency is 7.59 eV in the ab plane and 6.07 along c, with a root mean square of 7.12. On their own k-mesh, these sums have 0.43 states per eV and atom at the Fermi level.", "The resistivity times λ is 7.07 × 10⁻¹⁶ Ω m² in the ab plane and 14.1 along c, with a harmonic mean of 8.48."]}, "run_times": {"this_property": ["r²SCAN single point with band energies, 3 runs (4 atoms, 784 k-points): from 14 s (bands at 140 k-points) to 19 s (bands at 338 k-points) on 4 vCPUs (AMD EPYC), summing to 51 s.", "BoltzTraP2, band interpolation and Boltzmann transport, 2 runs (4 atoms): 11 s (5 bands, 140 irreducible k-points) and 11 s (6 bands, 338 irreducible k-points) on 4 vCPUs (AMD EPYC).", "Together these used 4.9 vCPU-minutes."]}}